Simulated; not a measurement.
{"material": "amorphous Cu₆₃N₁₆Ti₁₄Ni₇", "nominal_atomic_percent": {"Cu": 63.0, "N": 16.0, "Ni": 7.0, "Ti": 14.0}, "how_its_cells_were_made": "The learned potential PET-MAD-S 1.6 cooled 6 melts of about 100 atoms (starting temperature 2800 to 2900 K) at 61 to 190 K/ps, with its pressure corrected to DFT's, to 45% of their starting temperature, and then to 300 K in a few ps. VASP, in r²SCAN at one k-point, without spin, then relaxed each glass's atoms and volume at 0 K. Springs keep nitrogen atoms from pairing while a cell is hot, so a real melt might lose that nitrogen as gas. So fast a quench leaves more disorder than a real glass has, and the composition may really crystallise or unmix.", "caution": "Some of these results are doubtful; see the notes after them.", "cell": "Number 2 of 6. One cell's values scatter about the glass's.", "atoms_in_the_cell": {"Cu": 64, "N": 16, "Ni": 7, "Ti": 14}, "structure": {"method": "A learned potential's quench, relaxed in r²SCAN by VASP.", "cubic_cell_side_angstrom": 10.579, "positions_angstrom": {"Cu": [[7.17, 8.85, 6.2], [9.97, 0.13, 9.92], [4.27, 5.98, 7.19], [7.01, 2.33, 3.25], [2.31, 0.76, 3.72], [7.11, 10.58, 4.43], [2.44, 3.68, 8.88], [10.19, 3.83, 5.47], [10.28, 6.51, 8.34], [5.25, 4.65, 5.31], [7.45, 0.67, 6.76], [2.81, 9.81, 6.94], [0.88, 1.9, 9.22], [3.08, 1.35, 8.12], [4.2, 9.93, 8.93], [5.53, 1.61, 7.95], [7.17, 7.1, 0.06], [0.41, 6.13, 5.79], [1.54, 2.84, 6.8], [4.6, 7.07, 4.7], [1.9, 5.58, 7.59], [6.48, 9.59, 8.41], [8.36, 1.51, 0.94], [7.84, 9.68, 0.0], [9.24, 3.54, 3.21], [4.84, 8.28, 6.82], [5.85, 2.26, 5.5], [7.45, 3.12, 7.38], [1.88, 3.12, 4.47], [9.28, 2.83, 9.65], [3.4, 1.46, 5.67], [0.63, 8.46, 7.22], [0.72, 0.3, 7.38], [7.68, 7.28, 8.24], [3.5, 5.8, 9.66], [7.86, 0.99, 9.05], [8.62, 5.24, 6.96], [10.51, 4.1, 8.01], [5.23, 10.51, 6.19], [1.78, 9.87, 9.32], [6.93, 3.07, 9.79], [3.3, 1.41, 10.56], [2.84, 5.24, 5.25], [4.68, 3.38, 9.38], [3.94, 3.5, 6.95], [6.43, 0.28, 1.93], [5.6, 2.58, 1.3], [2.52, 7.59, 5.96], [9.17, 7.61, 6.27], [8.43, 5.16, 9.62], [5.66, 9.05, 0.27], [5.25, 7.39, 9.1], [8.87, 5.82, 4.55], [2.79, 7.76, 8.37], [8.6, 1.95, 5.12], [5.71, 0.84, 10.25], [7.79, 3.88, 1.26], [6.28, 5.16, 8.38], [9.6, 1.89, 7.38], [6.64, 6.42, 6.12], [0.39, 1.43, 5.23], [8.95, 9.42, 8.1], [4.38, 3.1, 3.57], [7.48, 4.04, 5.04]], "N": [[2.45, 0.75, 1.73], [10.2, 0.94, 1.6], [2.86, 6.35, 3.56], [10.49, 4.2, 1.78], [4.95, 4.89, 1.88], [2.69, 8.49, 1.68], [2.5, 3.5, 2.72], [10.12, 6.24, 10.41], [8.15, 6.8, 2.94], [8.25, 9.54, 3.22], [2.26, 5.61, 0.85], [0.4, 9.52, 3.37], [0.33, 7.02, 2.45], [5.5, 7.29, 2.99], [0.39, 9.1, 10.54], [1.85, 2.91, 0.09]], "Ni": [[3.47, 8.31, 10.57], [9.41, 10.16, 5.88], [5.84, 5.06, 0.24], [4.93, 0.71, 3.8], [1.09, 9.63, 5.15], [9.45, 7.99, 10.12], [3.62, 9.51, 4.7]], "Ti": [[9.39, 5.92, 1.67], [7.0, 8.3, 2.41], [1.04, 2.4, 1.79], [3.88, 10.09, 1.97], [3.96, 6.67, 1.92], [9.59, 0.36, 3.32], [3.34, 3.98, 1.07], [1.88, 8.03, 3.37], [1.14, 7.36, 0.56], [0.66, 4.6, 10.55], [1.41, 5.22, 2.83], [9.56, 8.12, 3.66], [0.99, 10.08, 1.52], [6.44, 5.57, 2.96]]}}, "density": {"method": "The volume that VASP's r²SCAN gave after the learned potential's quench.", "known_error": "Against 31 measured amorphous metals it was 3% high on average, and its root-mean-square error in a change was 9%.", "g_per_cm3": 7.53}, "resistivity": {"method": "Calculated by the Kubo–Greenwood formula, in r²SCAN without spin, by our plane-wave PAW DFT code, at 500 eV on a shifted 3×3×3 mesh. The formula's delta function is broadened to a half-width of 0.1 eV at 1/e of its height. The conductivity is averaged over the axes. The structure is VASP's relaxed one, with no thermal motion, so the temperature enters only by the Fermi function. Spin–orbit coupling, localisation beyond the cell, and a real sample's impurities, voids and surfaces are left out.", "known_error": "It narrowly missed our bar on 93 measured amorphous metals with under 40% of Mn, Fe and Co. It was about 10% low on average, and the root-mean-square error of the logarithm was 26% (32% among films), against 53% for one constant. By a split made afterwards, the 71 that are based on transition metals give 21% against 28%, with 83% of clearly different pairs in the right order, where our bar is 85%. All ten that measure over 300 µΩ cm came out at 0.4 to 0.7 of that. Only one of the 93 held nitrogen, and none was a boride or phosphide of an early transition metal.", "at_300_k_microohm_cm": 132.0, "at_other_broadenings_microohm_cm": {"0.05 eV": 142.0, "0.2 eV": 130.0, "0.4 eV": 139.0}, "notes_on_the_results": {"cautions": ["Among the checked alloys that were calculated at 100 to 200 µΩ cm, one constant did as well as this method (22%), so a small difference from another such alloy may not be real."]}}, "density_of_states": {"method": "Our sums over the same levels, in r²SCAN without spin, by our plane-wave PAW DFT code, each broadened by exp(−x²/s²) with s = 0.15 eV, and counting both spins.", "known_error": "It wasn't checked against measurements. A measured Sommerfeld coefficient is larger than the bare one, by the electrons' coupling to vibrations and spins.", "at_the_fermi_level_per_ev_and_atom": 0.35}, "notes_on_the_results": {"caution": ["Some or all of this alloy's cells have partly unmixed, into domains about as wide as a cell. So the values can depend on the cell's size, and needn't be a uniform glass's."]}, "run_times": ["r²SCAN ground state and Kubo–Greenwood sums in our DFT code (101 atoms): 238 s on 16 vCPUs (AMD EPYC)."]}